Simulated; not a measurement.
{"formula": "Cs2Ni3CoF12", "space_group": "C2/m", "property": "magnetic ground state among collinear orders", "method": {"name": "r²SCAN+U (U = 2.4 eV on Ni and 2.3 eV on Co)", "program": "dft", "known_error": "On oxides and halides with a U in our tests, it told rightly whether a magnet has a net moment or is an antiferromagnet in 158 of 184, missed measured ordered moments by 0.3 μB on average, and gave an order to 10 of 11 that really have none. Its competing phases and elements may have used any of our builds. Put on one zero, their energies agreed within 0.13 meV per atom in nine of ten, but about one magnetic run in fifty ended in another state."}, "notes": ["The moments are spins alone, and a site's is that within a sphere whose radius is about 0.4 of its atom's shortest bond.", "A label such as Ni1 counts that element's sites, in the structure's order.", "The polarisation is averaged over about 0.1 eV.", "With a U, an order of the d orbitals can distort a crystal far more than it really does."], "caution": "Some of these results are doubtful; see the notes after them.", "structure": {"cell": {"a": 12.416, "b": 7.166, "c": 7.306, "beta": 124.87}, "sites": [["Cs", "4i", 0.3766, 0, 0.631], ["Ni", "2a", 0, 0, 0], ["Ni", "4e", 0.25, 0.25, 0], ["Co", "2c", 0, 0, 0.5], ["F", "4i", 0.0707, 0, 0.323], ["F", "4i", 0.3171, 0, 0.0652], ["F", "8j", 0.1215, 0.1934, 0.6758], ["F", "8j", 0.1249, 0.1932, 0.0663]], "relaxed_in": "r²SCAN+U (U = 2.4 eV on Ni and 2.3 eV on Co)", "starting_structure": "a calculated one from the Alexandria database"}, "values": {"magnetic_order": "ferrimagnetic", "kind_of_order_is_decided_in_this_method": true, "net_moment_μB_per_formula_unit": 1.0, "magnetisation_T": 0.044, "site_moments_μB": {"Ni1": 1.52, "Ni2": 1.52, "Co": -3.14, "F3": -0.07, "F1": -0.05}, "spin_polarisation_at_fermi_level_percent": 100, "whole_band_gap_of_the_insulating_spin_eV": 4.45, "list_of_orders": [{"order": "the ground state's order (spins opposed in none of the Ni1–Ni2 pairs at 3.58 Å, all of the Co–Ni2 pairs at 3.64 Å and all of the Co–Ni1 pairs at 3.65 Å)", "energy_meV_per_magnetic_atom": -38}, {"order": "spins opposed in none of the Ni1–Ni2 pairs at 3.58 Å, half of the Co–Ni2 pairs at 3.64 Å and half of the Co–Ni1 pairs at 3.65 Å", "energy_meV_per_magnetic_atom": -19.6}, {"order": "spins opposed in half of the Ni1–Ni2 pairs at 3.58 Å, all of the Co–Ni2 pairs at 3.64 Å and half of the Co–Ni1 pairs at 3.65 Å", "energy_meV_per_magnetic_atom": -9.6}, {"order": "parallel spins", "energy_meV_per_magnetic_atom": 0}, {"order": "spins opposed in all of the Ni1–Ni2 pairs at 3.58 Å, all of the Co–Ni2 pairs at 3.64 Å and none of the Co–Ni1 pairs at 3.65 Å", "energy_meV_per_magnetic_atom": 19.8}]}, "ground_state": {"method": "r²SCAN+U", "program": "dft", "energy_above_hull_meV_per_atom": 0}, "notes_on_the_results": {"notes": ["By their coarse meshes of k-points, the list's energies can be several meV off.", "The crystal's structure is within 0.1 Å of space group R-3m.", "The crystal's relaxation began in space group R-3m with 18 atoms in the primitive cell, and didn't keep that symmetry.", "Spins are parallel out to 3.58 Å, and opposed in all of the Co–Ni2 pairs at 3.64 Å and in all of the Co–Ni1 pairs at 3.65 Å.", "This is the lowest state found from 15 collinear starts. The list's distances and energies, per Ni or Co atom, are from rougher runs with fewer k-points, on the structure relaxed from parallel spins. With the two compared states relaxed and with the full k-points, this state lies 40 meV per Ni or Co atom below parallel spins. The list leaves out further states, from −1.0 up.", "The electrons with a U may settle in several states, and this is the lowest that a search found in this cell. The orbitals with a U have less symmetry than the starting structure, and the atoms were free to follow.", "It is a half-metal, with its gap in the minority spin.", "The crystal comes out as a metal with its U, which suits insulators: a U favours moments, and an order of charges or orbitals that would open a gap can be missed."]}}